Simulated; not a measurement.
{"formula": "Ba3Zn4Sn4", "space_group": "Immm", "property": "Mössbauer parameters", "of": {"nucleus": "119Sn"}, "method": {"name": "r²SCAN", "program": "dft", "known_error": "In our tests its isomer shifts missed 27 measured ones by 0.12 mm/s on average, and its splittings were typically a quarter off, and too large for tin(II)."}, "notes": ["The parameters are for atoms at rest. Velocities are for the γ ray of 23.87 keV. The splitting has the sign of eQVzz, for the excited level's tabulated quadrupole moment Q of −132 mb (Stone, IAEA, INDC(NDS)-0833, 2021). A site's number counts its element's sites in the structure's order.", "The isomer shift is against CaSnO₃ or SnO₂, from the density at the nucleus by a straight line that is fitted to the measured shifts of 27 sites. How well it ranks similar crystals hasn't been tested.", "Spin–orbit coupling is left out, which can move the gradients at and beside Sn. In our tests it moved some heavy elements' by next to nothing, and Bi's in Bi₂Se₃ by over half.", "Where the asymmetry is near 1, the signs and Vzz's axis say little."], "values": {"sites": {"Sn1": {"isomer_shift_mm_per_s": 1.89, "quadrupole_splitting_mm_per_s": -1.11, "Vzz_1e21_V_per_m2": 13.0, "asymmetry": 0.43, "Vzz_axis": "along c (towards a neighbouring Sn)"}, "Sn2": {"isomer_shift_mm_per_s": 1.85, "quadrupole_splitting_mm_per_s": -0.04, "Vzz_1e21_V_per_m2": 0.49, "asymmetry": 0.84, "Vzz_axis": "along b"}}, "mean_isomer_shift_mm_per_s": 1.87}, "structure": {"cell": {"a": 4.724, "b": 4.947, "c": 27.159}, "sites": [["Ba", "2a", 0, 0, 0], ["Ba", "4j", 0.5, 0, 0.155], ["Zn", "4i", 0, 0, 0.2505], ["Zn", "4j", 0.5, 0, 0.4017], ["Sn", "4i", 0, 0, 0.4463], ["Sn", "4j", 0.5, 0, 0.3027]], "relaxed_in": "r²SCAN", "starting_structure": "a calculated one from the Alexandria database"}, "ground_state": {"method": "r²SCAN", "program": "dft", "energy_above_hull_meV_per_atom": 12, "magnetic_order": "none"}, "notes_on_the_results": {"notes": ["By Löwdin's projections, Sn1's valence shell holds 1.45 s and 3.31 p electrons, of which the p orbital along the axis of Vzz holds 0.91 electrons, and the two across it 1.20 each on average; Sn2's valence shell holds 1.53 s and 3.63 p electrons, of which the p orbital along the axis of Vzz holds 1.21 electrons, and the two across it 1.21 each on average. These counts move charge from anions to cations, so they compare only between sites with like neighbours, and to about 0.03 electron. In our tests such counts followed large changes of a gradient, but not always those of about 10%. In a few test crystals an s electron was worth about +3.6 mm/s of shift, and a p electron −0.4."]}, "run_times": {"this_property": ["r²SCAN single point with electric field gradients (11 atoms, 675 k-points): 19 s on 16 vCPUs (AMD EPYC).", "r²SCAN single point with electric field gradients (11 atoms, 288 k-points): 43 s on 4 vCPUs (AMD EPYC).", "r²SCAN single point (11 atoms, 288 k-points): 53 s on 4 vCPUs (AMD EPYC).", "Together these used 11 vCPU-minutes."]}}